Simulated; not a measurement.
{"formula": "Sr4Pd2Pt", "space_group": "R-3m", "property": "plasma frequency and Fermi velocity", "method": {"name": "r²SCAN", "program": "The DFT code and BoltzTraP2 26.3.1", "known_error": "In our tests on 28 metals, its plasma frequencies missed the measured ones by 13% in the median and were mostly too high, most of all in the magnets Fe and FeSn, at 1.7 and 2.6 times the measured."}, "notes": ["BoltzTraP2 interpolated the bands from 290 irreducible k-points. The sums over the Fermi surface are at 300 K, without spin–orbit coupling. The plasma frequency is Drude's, unscreened. All electrons are taken to have one mean free path λ, which isn't calculated. Correlations that make electrons heavier are left out.", "These are the figures of the magnetic order that is given, and can change much with that order."], "caution": "The crystal's structure or ground state is in some doubt; see the notes after the results.", "structure": {"cell": {"a": 5.226, "c": 25.884}, "sites": [["Sr", "6c", 0, 0, 0.1221], ["Sr", "6c", 0, 0, 0.372], ["Pd", "6c", 0, 0, 0.2491], ["Pt", "3a", 0, 0, 0]], "relaxed_in": "r²SCAN", "starting_structure": "a calculated one from the Alexandria database"}, "values": {"plasma_frequency_eV": 2.51, "rms_fermi_velocity_1e5_m_per_s": 4.25, "resistivity_times_mean_free_path_1e-16_ohm_m2": 35.4, "lowest_plasma_frequency_eV": 2.49, "highest_plasma_frequency_eV": 2.54, "resistivity_times_mean_free_path_along_best_axis_1e-16_ohm_m2": 34.4, "resistivity_times_mean_free_path_along_worst_axis_1e-16_ohm_m2": 35.9, "spin_polarisation_of_current_percent": 29}, "ground_state": {"method": "r²SCAN", "program": "dft", "energy_above_hull_meV_per_atom": 76, "magnetic_order": "ferromagnetic", "kind_of_order_is_decided_in_this_method": false}, "notes_on_the_results": {"notes": ["The plasma frequency is 2.49 eV in the ab plane and 2.54 along c, with a root mean square of 2.51.", "The resistivity times λ is 35.9 × 10⁻¹⁶ Ω m² in the ab plane and 34.4 along c, with a harmonic mean of 35.4.", "The mean plasma frequency is 2.01 eV for the majority spin and 1.49 eV for the minority spin, which add in squares. In these sums the two spins have 0.21 and 0.18 states per eV and atom, with root-mean-square velocities of 4.62 and 3.76 × 10⁵ m/s. With one relaxation time, the current's spin polarisation is 29%, in favour of the majority spin.", "The remaining notes are on the crystal's structure and ground state.", "The magnetic order is undecided, since no order with opposed spins was tried. DFT often gives a metal weak moments that the real one lacks, so this one's may not be real."]}, "run_times": {"this_property": ["r²SCAN single point with band energies, 5 runs (7 atoms, 500 k-points, spin-polarised): from 18 s (bands at 48 k-points) to 64 s (bands at 320 k-points) on 16 vCPUs (AMD EPYC), summing to 2.5 min.", "BoltzTraP2, band interpolation and Boltzmann transport, 3 runs (7 atoms, 7 bands): from 4 s (48 irreducible k-points) to 4 s (290 irreducible k-points) on 4 vCPUs (AMD EPYC), summing to 12 s.", "Together these used 40 vCPU-minutes."]}}